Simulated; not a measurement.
{"formula": "La4Bi2SbTe", "space_group": "P2/m", "property": "orbital make-up of the electronic states", "method": {"name": "r²SCAN+rVV10, with Löwdin's projections of the states", "program": "our DFT code", "known_error": "In our tests on 61 crystals, our DFT code and VASP agreed within 0.05 eV on a centre and 1 point on a share nine times in ten, but another choice of orbitals often changes a share by 10 to 60% of itself, and typically moves a centre by 0.1 eV, or by 0.3 for an early metal's d and 0.7 for a metal's p."}, "notes": ["Our DFT code projects the states on free atoms' orbitals, made orthogonal by Löwdin's method, and our own script averages over energy, so counts and shares are approximate.", "A shell's centre is the mean energy of the middle 80% of its filled states, over all its element's atoms, and its marks are the means around their 10% and 90% points. Its count includes its share of the bonds, so a formally empty shell has one too.", "Energies are from the Fermi level, and states are counted down to −12 eV, or −17 for La 5d, Bi 6s, Bi 6p, Sb 5s, Sb 5p, Te 5s and Te 5p. A shell may have gaps between its marks, so its centre is a mean and needn't be a level. Weight in a distant band can pull a mark far out, and the centre too.", "Densities of states are of both spins, and are converged to about 5%, except beside narrow peaks and in dips. Those at the Fermi level are averaged over about 0.1 eV, so beside a steep edge they take in its tail.", "The rest of the states lies in shells that aren't named, such as most elements' outer s, or in no orbital, as between the atoms. Most metals' empty p shells aren't projected on, so their neighbours' counts and shares take in part of that weight.", "The d shell of La is wide enough to take in part of the neighbours' states, so its weight in the filled states and at the Fermi level can be too high.", "The f shell of La is empty in the free atom, so its count is mixed in from other states, and its weight in the filled states and at the Fermi level depends much on the projection.", "These states are calculated without spin–orbit coupling, which would split Bi 6p, Sb 5p and Te 5p."], "structure": {"cell": {"a": 8.028, "b": 4.642, "c": 8.036, "beta": 109.47}, "sites": [["La", "2m", 0.2522, 0, 0.7542], ["La", "2n", 0.2493, 0.5, 0.2459], ["Bi", "1a", 0, 0, 0], ["Bi", "1f", 0, 0.5, 0.5], ["Sb", "1e", 0.5, 0.5, 0], ["Te", "1g", 0.5, 0, 0.5]], "relaxed_in": "r²SCAN+rVV10", "starting_structure": "a calculated one from the Alexandria database"}, "values": {"filled_shells": {"La 5d": {"electrons_per_atom": 2.0, "centre_eV": null, "lower_mark_eV": null, "upper_mark_eV": -0.9}, "La 4f": {"electrons_per_atom": 0.2, "centre_eV": -1.84, "lower_mark_eV": -4.2, "upper_mark_eV": -0.5}, "Bi 6s": {"electrons_per_atom": 1.6, "centre_eV": -10.75, "lower_mark_eV": -10.9, "upper_mark_eV": -10.6}, "Bi 6p": {"electrons_per_atom": 3.7, "centre_eV": -2.2, "lower_mark_eV": -3.2, "upper_mark_eV": -1.5}, "Sb 5s": {"electrons_per_atom": 1.5, "centre_eV": -9.15, "lower_mark_eV": -9.2, "upper_mark_eV": -9.0}, "Sb 5p": {"electrons_per_atom": 3.8, "centre_eV": -2.35, "lower_mark_eV": -3.2, "upper_mark_eV": -1.5}, "Te 5s": {"electrons_per_atom": 1.6, "centre_eV": -12.04, "lower_mark_eV": -12.1, "upper_mark_eV": -11.8}, "Te 5p": {"electrons_per_atom": 4.4, "centre_eV": -3.81, "lower_mark_eV": -4.3, "upper_mark_eV": -2.6}}, "states_at_the_fermi_level_per_eV_per_atom": 0.3, "mean_states_per_eV_per_atom_in_ranges_from_the_fermi_level": {"−1.5 to 0 eV": 0.21, "−0.3 to 0 eV": 0.25, "0 to 0.3 eV": 0.42, "0 to 1.5 eV": 1.31}, "shares_at_the_fermi_level_percent": {"La 5d": 73, "La 4f": 12, "Bi 6p": 6, "Sb 5p": 3, "Te 5p": 2, "the rest": 4}, "states_at_the_fermi_level_per_eV_per_atom_of_its_element": {"La 5d": 0.44, "La 4f": 0.071, "Bi 6s": 0.001, "Bi 6p": 0.073, "Sb 5s": 0.002, "Sb 5p": 0.067, "Te 5s": 0.002, "Te 5p": 0.044}}, "ground_state": {"method": "r²SCAN+rVV10", "program": "our DFT code", "energy_above_hull_meV_per_atom": 4, "magnetic_order": "none"}, "notes_on_the_results": {"notes": ["Part of La 5d lies far down, among the s bands, which pull its lower mark down to −7.6 eV, and can pull its centre too, which comes out at −2.63 eV, so neither is given as a value.", "Within 1.5 eV of the Fermi level the density of states, per eV and atom and averaged over about 0.1 eV, is highest (8.75) at the upper end of that range. Within 1.5 eV of the Fermi level it is lowest (0.036) at −0.80 eV."]}, "run_times": {"this_property": ["Our DFT code, r²SCAN+rVV10 single point with density of states (8 atoms, 200 k-points, 1,134-point k-mesh for the density of states): 52 s on 16 vCPUs (AMD EPYC)."]}}